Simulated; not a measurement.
{"formula": "Cs2PdI2Cl4", "space_group": "I4/mmm", "property": "refractive index and optical absorption", "method": {"name": "r²SCAN+rVV10 by independent particles, moved to HSE06's gap, without excitons, local fields, phonons or spin–orbit coupling", "program": "dft", "known_error": "In our tests on 54 crystals with direct gaps over 1.2 eV, it missed the refractive index measured below the gap by 3% on average, while Abbe numbers were about a quarter too high, and absorption near the edge was often only half the measured."}, "notes": ["If p, d or f levels of I form a band edge, spin–orbit coupling mixes them, which can brighten a weak or forbidden transition, though not one that parity forbids.", "The onsets share the error of HSE06's gap. We have no test on such crystals, and in our tests on nine compounds of Pd, Pt or Ir without moments, none an oxide, fluoride or chloride, HSE06 missed the measured gap by 0.3 eV on average, either way.", "Coordinates of k are in the reciprocal axes of the conventional cell.", "The remaining notes are on the crystal's structure and ground state.", "With spin–orbit coupling a gap in r²SCAN+rVV10 is usually too narrow, so it needn't be nearer the real one than the gap without."], "caution": "Some of these results are doubtful; see the notes after them.", "values": {"refractive_index_at_long_wavelengths": 2.55, "electronic_permittivity": 6.98, "refractive_index_at_589_nm": 2.46, "refractive_index_at_589_nm_by_polarisation": {"across c": 2.18, "along c": 3.03}, "birefringence_at_long_wavelengths": 1.454, "birefringence_at_589_nm": 0.855, "abbe_number": null, "onset_of_direct_absorption_at_1_per_μm_eV": 1.8, "onset_above_band_gap_eV": 0.28, "onset_of_direct_absorption_at_10_per_μm_eV": 1.85, "direct_absorption_at_589_nm_per_μm": 43, "efficiency_of_an_ideal_solar_cell_0.5_μm_thick_by_direct_absorption_percent": 22.9}, "structure": {"cell": {"a": 8.082, "c": 8.817}, "sites": [["Cs", "4d", 0, 0.5, 0.25], ["Pd", "2a", 0, 0, 0], ["I", "4e", 0, 0, 0.3391], ["Cl", "8h", 0.2026, 0.2026, 0]], "relaxed_in": "r²SCAN+rVV10", "starting_structure": "a measured one from the Crystallography Open Database"}, "ground_state": {"method": "r²SCAN+rVV10", "program": "dft", "energy_above_hull_meV_per_atom": 0, "magnetic_order": "none"}, "notes_on_the_results": {"notes": ["Every transition is moved up by 0.64 eV, which makes the least direct gap 1.70 eV, as in HSE06. The band gap in HSE06 is 1.52 eV, and without phonons nothing is absorbed between the two.", "The transition across r²SCAN+rVV10's least direct gap, at the zone-boundary point k = (0.5, 0.5, 0), is weak: its Kane energy 2|p|²/m is 0.05 eV, as a mean over polarisations (0.07 across c and 0.00 along c). The first transition at that point whose mean Kane energy is 1 eV or more lies 0.23 eV higher.", "The polarisations' onsets lie close together: their spread, from where one reaches 1 per μm to where all do, is 0.02 eV.", "Up to 9 eV, the mean ε₂, smoothed, has peaks of 22 at 2.0 eV, 5.5 at 3.4 eV, 4.3 at 5.5 eV and 4.7 at 8.6 eV.", "Light of 589 nm lies above the direct gap, so the index there is the real part of a complex one, which we haven't tested and which can change fast with the wavelength. The mean index doesn't rise from 656 nm to 486, where it is 4.84 and 1.98, so it has no Abbe number.", "The mean indices, the absorption, its onsets and the efficiency are from n and k averaged over the three principal polarisations, whose permittivities are the eigenvalues of the complex tensor. The electronic permittivity is the mean of those eigenvalues in the static limit, and so needn't be the mean index squared. At 589 nm the three polarisations have indices of 2.18, 2.18 and 3.03, and coefficients 4πk/λ of 2.6, 2.6 and 123 per μm. Where the polarisations differ much, a real film or powder can be far from their mean, depending on its grains' size and orientation. Strong transitions at lower photon energies push at least one polarisation's ε₁ near or below zero there. Local fields and those transitions' lifetimes would move and weaken that resonance, so the values at this wavelength are only rough.", "Sunlight (AM1.5G) offers 28.3 mA/cm² above the band gap of 1.52 eV, of which a film 500 nm thick on a mirror, with no reflection at its front, absorbs 20.5 by direct transitions. With only the radiative loss of a perfect absorber with that gap, a film's efficiency would be 22.9%.", "Spin–orbit coupling, which is left out, narrows the least direct gap by 0.13 eV, and may move the onsets by as much.", "The remaining notes are on the crystal's structure and ground state.", "In our tests on compounds of Rh, Ir, Pd, Pt or Au with oxygen or a halogen, so narrow a gap in r²SCAN+rVV10 was typically 45 to 65% narrower than HSE06's, which may itself be too wide."]}, "run_times": {"this_property": ["HSE06 single point with band energies (9 atoms, 75 k-points, bands at 4 k-points): 28 s on 16 vCPUs (AMD EPYC).", "r²SCAN+rVV10 single point with independent-particle optics, 2 runs (9 atoms, 5×5×5 k-mesh): 18 s (1 k-point for the optics, 21 empty bands) and 6.8 min (56 empty bands) on 4 vCPUs (AMD EPYC).", "Together these used 36 vCPU-minutes."]}}